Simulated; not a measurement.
{"formula": "LaCr2C2", "space_group": "Fddd", "property": "magnetic ordering temperature, exchange couplings and magnons", "method": {"name": "r²SCAN linear response, with a classical Monte Carlo", "program": "The DFT code and UppASD 6.0.2"}, "notes": ["The spins are turned slightly, with all the electrons free to relax, and the energy is mapped on E = −Σ J e·e over pairs of unit vectors, so a positive J favours parallel spins.", "The model leaves out anisotropy, which can hold a collinear order against a small gain.", "The Curie–Weiss temperature is much rougher than an ordering temperature, and can have the wrong sign where couplings compete.", "A coupling's neighbours are the number of such pairs that an atom of its first site has, on average.", "The remaining notes are on the crystal's structure and ground state.", "r²SCAN puts the magnetic metals Cr, Fe and Co too low in energy beside many of their compounds, so one that has been made can seem unstable, most of all where that element is among its competing phases.", "r²SCAN can give a metal moments that are too large, or that the real one lacks, and can choose the wrong order."], "caution": "Some of these results are doubtful; see the notes after them.", "structure": {"origin_choice": 2, "cell": {"a": 6.459, "b": 8.906, "c": 9.234}, "sites": [["La", "8a", 0.125, 0.125, 0.125], ["Cr", "16g", 0.125, 0.125, 0.4913], ["C", "16f", 0.125, 0.4335, 0.125]], "relaxed_in": "r²SCAN", "starting_structure": "a calculated one from the Alexandria database"}, "values": {"neel_temperature_K": null, "mean_field_temperature_K": null, "curie_weiss_temperature_K": 1010, "model_keeps_the_order": false, "magnon_bandwidth_meV": null, "mean_spins_with_what_they_induce_μB": {"Cr": 1.97}, "chief_couplings": [{"pair": "Cr–Cr", "distance_Å": 2.47, "neighbours": 1, "spins": "opposed", "J_meV": -24.8}, {"pair": "Cr–Cr", "distance_Å": 2.76, "neighbours": 2, "spins": "opposed", "J_meV": -2.9}, {"pair": "Cr–Cr", "distance_Å": 3.59, "neighbours": 4, "spins": "parallel", "J_meV": 58.1}, {"pair": "Cr–Cr", "distance_Å": 3.88, "neighbours": 2, "spins": "opposed", "J_meV": 3.5}, {"pair": "Cr–Cr", "distance_Å": 5.5, "neighbours": 2, "spins": "opposed", "J_meV": 10.6}, {"pair": "Cr–Cr", "distance_Å": 5.5, "neighbours": 2, "spins": "parallel", "J_meV": -4.5}, {"pair": "Cr–Cr", "distance_Å": 5.5, "neighbours": 2, "spins": "parallel", "J_meV": 1.6}, {"pair": "Cr–Cr", "distance_Å": 5.63, "neighbours": 4, "spins": "parallel", "J_meV": 3.6}, {"pair": "Cr–Cr", "distance_Å": 6.03, "neighbours": 4, "spins": "opposed", "J_meV": 3.8}, {"pair": "Cr–Cr", "distance_Å": 6.87, "neighbours": 2, "spins": "opposed", "J_meV": -5.1}]}, "ground_state": {"method": "r²SCAN", "program": "dft", "energy_above_hull_meV_per_atom": 94, "magnetic_order": "antiferromagnetic"}, "notes_on_the_results": {"notes": ["With all its spins parallel, the crystal lies 33 meV per spin above this order in r²SCAN, which is far more than in the model. So its spins don't follow the model, and none of these values can be relied on.", "In this calculation it is a metal.", "All of one atom's couplings add up to: Cr +209 meV. In such a sum each counts as positive where it favours this order. The model fades them out between 12 and 24 Å, and each sum is of the faded ones, though the chief couplings are given whole. In the model, parallel spins lie 26 meV per spin below this order, with the structure held.", "Cooled in UppASD, the model ends in another collinear order, 26 meV per spin below this order. That gain is 20.1% of the cooled state's energy. In that state the Cr–Cr pairs at 2.47 Å that are opposed in this order have a mean cosine of +1.00, and the Cr–Cr pairs at 5.50 Å that are opposed in this order have a mean cosine of +1.00.", "In a classical Monte Carlo (UppASD) the cooled state orders at 709 K, against 1010 K in mean field. Since that state isn't the collinear order that was calculated, neither of its temperatures is given as a value. Couplings from small turns may not hold so far from the calculated order, so they suggest only that turning some spins would lower it.", "The response is on a k-mesh of 729 points, with a smearing of 0.1 eV.", "A metal's distant couplings converge slowly. In our test on 142 metals of up to 16 atoms, by the force theorem, a k-mesh 1.5 times as fine, with the couplings faded out by 36 Å, changed the mean-field temperature by a median 1%. It changed those stiffnesses and magnon speeds that we would give as values by a median 3%, and one in ten by over 14%, and it reversed the order's stability against small turns in 9 of the metals."]}, "run_times": {"this_property": ["r²SCAN single point (10 atoms, 105 k-points, spin-polarised, light settings): 17 s on 4 vCPUs (Intel Xeon).", "r²SCAN single point with exchange couplings (10 atoms, 9×9×9 k-mesh, spin-polarised): 11 min on 16 vCPUs (Intel Xeon).", "UppASD, classical Heisenberg Monte Carlo temperature scan with the model's ground state (4 spins and 3,454 couplings per cell, supercells of some thousands of spins): 8.4 min on 4 vCPUs (AMD EPYC).", "Together these used 3.6 vCPU-hours."]}}